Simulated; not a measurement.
{"material": "amorphous Sb₂₇Ge₁₇Se₅₆", "family": "infrared chalcogenide glasses", "design": {"base": "Se", "second": "Ge", "second_percent": 17, "third": "Sb", "third_percent": 27, "fourth": null, "fourth_percent": 0}, "nominal_atomic_percent": {"Ge": 17.0, "Sb": 27.0, "Se": 56.0}, "method": "A learned potential (a NEP) cooled 6 melts of about 100 atoms (starting temperature 1200 K) at 0.7 K/ps, under 0.3 GPa, and another, PET-MAD, annealed them. r²SCAN+rVV10 then relaxed each glass's atoms and volume at 0 K. The melts were cooled under a load, which was chosen to bring six trial glasses near their measured densities. So fast a quench leaves more disorder than a real glass has, and the composition may really crystallise or unmix. VASP then calculated the cells in r²SCAN+rVV10 at one k-point, without spin. A cell counts as relaxed if no force is over 0.15 eV/Å. A learned potential proposes how the ions follow a strain or a field, and directions in which it slides are pinned. That can leave one cell's modulus a fifth too high. The moduli are Voigt's averages, an upper bound. Neighbours are counted within 0.4 Å of the sum of their covalent radii but not across four-membered rings, and their means are over the atoms. The mean bond length averages each kind of bond's median. The formation energy is from the elements' crystals and molecules, whose runs had their own cutoff and k-meshes, with no correction. The electrons' responses are plain r²SCAN's. The spectrum is of independent electrons on a finer mesh, with the empty bands raised by HSE06's shift. Tauc's line is fitted where α is 100,000 to 400,000 per cm. The index is at 1550 nm, from that spectrum alone. The index leaves out the defects' absorption, below the Tauc gap or under 0.25 eV in r²SCAN. A nearly gapless cell's index can be a fifth from the others'.", "check_against_measurements": {"summary": "Against measurements on chalcogenide films and glasses, this method's mean error, and its root-mean-square error in a change, were: density 3% low and 4% (32 cases, and 1 with no value); Young's modulus 14% low and 20% (32 cases); index 7% high and 11% (18 cases); dielectric constant κ 4% high and 24% (8 cases, and 2 with no value); Tauc gap 22% low and 29% (27 cases). Over amorphous materials of all sorts, they were 1% high and 2% for 50 bond lengths, and 1% high and 13% for 53 coordination numbers. Between like materials the Tauc gap did no better than predicting no change. There were too few cases to judge dielectric constant κ. No formation energy or thermal conductivity was compared.", "properties": {"density": {"bar": "met", "least_change_taken_as_resolved": "10%"}, "Young's modulus": {"bar": "missed, with an error in a change of 20%, against a bar of 13% and 44% for predicting no change", "least_change_taken_as_resolved": "22%"}, "refractive index": {"bar": "missed, with an error in a change of 11%, against a bar of 3.5% and 22% for predicting no change", "least_change_taken_as_resolved": "13%"}, "mean bond length": {"bar": "missed, with an error in a change of 2.7% among films, against a bar of 2% and 22% for predicting no change", "least_change_taken_as_resolved": "4%"}, "mean coordination number": {"bar": "missed, with an error in a change of 13% (15% among films), against a bar of 10% and 69% for predicting no change", "least_change_taken_as_resolved": "17%"}}, "failed": {"Tauc gap, between like materials": "an error in a change of 29%, against a bar of 9% and 24% for predicting no change"}}, "remarks": ["Tauc's line is fitted to the cells' mean r²SCAN spectrum of independent electrons, raised by that much, where α is 100,000 to 400,000 cm⁻¹."], "caution": "Some of these results are doubtful; see the notes after them.", "density_g_per_cm3": {"mean": 4.999, "standard_error": 0.029, "cells": 6}, "youngs_modulus_gpa": {"mean": 21.623, "standard_error": 0.76, "cells": 6}, "refractive_index": {"mean": 3.366, "standard_error": 0.055, "cells": 4}, "static_dielectric_constant": {"mean": 21.515, "standard_error": 1.784, "cells": 4}, "tauc_gap_ev": {"mean": 1.133, "standard_error": 0.096, "cells": 4}, "mean_coordination": {"mean": 2.683, "standard_error": 0.018, "cells": 6}, "mean_bond_length_angstrom": {"mean": 2.562, "standard_error": 0.003, "cells": 6}, "formation_energy_ev_per_atom": {"mean": -0.16, "standard_error": 0.003, "cells": 6}, "reuss_lower_bound_on_youngs_modulus_gpa": 19.651, "neighbours": {"Ge": {"Ge": {"number": 0.255, "median_distance_angstrom": 2.551}, "Sb": {"number": 0.284, "median_distance_angstrom": 2.728}, "Se": {"number": 3.196, "median_distance_angstrom": 2.398}}, "Sb": {"Ge": {"number": 0.179, "median_distance_angstrom": 2.728}, "Sb": {"number": 0.481, "median_distance_angstrom": 2.927}, "Se": {"number": 2.457, "median_distance_angstrom": 2.648}}, "Se": {"Ge": {"number": 0.97, "median_distance_angstrom": 2.398}, "Sb": {"number": 1.185, "median_distance_angstrom": 2.648}}}, "spectrum": {"note": "Near and below the gap it includes the defect states that so fast a quench leaves.", "photon_energy_ev": [0.1, 0.6, 1.1, 1.6, 2.1, 2.6, 3.1, 3.6, 4.1], "epsilon_2": [0.0, 1.827, 2.645, 3.827, 5.746, 9.67, 11.58, 12.349, 12.115]}, "notes_on_the_results": {"remarks": ["Cell 1's response to a field is kept, but is doubtful. Its gap in r²SCAN is under 0.25 eV on the spectrum's finer mesh, and defect levels often inflate such a cell's ε∞, which here is 12.3.", "Cell 2's response to a field is kept, but is doubtful. Its gap in r²SCAN is under 0.25 eV on the spectrum's finer mesh, and defect levels often inflate such a cell's ε∞, which here is 10.7.", "Where a cell's gap on that mesh is over 0.25 eV, ε∞ is 12.9, 10.9.", "HSE06's highest filled and lowest empty levels at Γ, which may be a defect's, lie 0.51, 0.61, 0.85, 0.99 eV apart in the cells. It puts the six levels on each side of the gap 0.36 eV further apart, on average, than r²SCAN does.", "The cells' own indices are 3.353, 3.223, 3.487, 3.398, and those cells' mean density is 5.018 g/cm³."]}, "run_times": ["melt and quench on a learned NEP in LAMMPS, and an anneal on PET-MAD-S 1.6, 6 runs (98 to 102 atoms): 915 to 1,157 s each on 4 vCPUs (AMD EPYC).", "r²SCAN+rVV10 relaxation in VASP, 6 runs (98 to 102 atoms): 484 to 2,407 s each on 16 vCPUs (AMD EPYC, Intel Xeon).", "r²SCAN response to a field in VASP, 4 runs (98 to 102 atoms): 2,229 to 3,463 s each on 16 vCPUs (AMD EPYC, Intel Xeon).", "r²SCAN+rVV10 force constants in VASP, 4 runs (98 to 102 atoms): 500 to 1,084 s each on 16 vCPUs (AMD EPYC, Intel Xeon).", "r²SCAN+rVV10 elastic constants in VASP, 6 runs (98 to 102 atoms): 654 to 1,270 s each on 16 vCPUs (AMD EPYC, Intel Xeon).", "HSE06 levels in VASP, 4 runs (98 to 102 atoms): 136 to 267 s each on 16 vCPUs (AMD EPYC, Intel Xeon).", "r²SCAN optical spectrum in VASP, 4 runs (98 to 102 atoms): 679 to 827 s each on 16 vCPUs (AMD EPYC, Intel Xeon)."]}